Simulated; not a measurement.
{"formula": "LaPdSn2", "space_group": "Cmcm", "property": "surface energy and work function", "of": {"face": "(0 0 1)", "termination": "LaPdSn2, with LaPdSn2 at 2.33 Å beneath it as cut"}, "method": {"name": "r²SCAN on a slab", "program": "dft", "known_error": "In our r²SCAN tests, work functions were 0.2 eV too low on average and up to 0.7 (37 faces of 16 crystals), and five elements' mean surface energies within 21% of measurement; compounds' are untested."}, "notes": ["The surface stress is rough: in our test on one face of a metal, it went from 0.8 to 1.9 N/m with the mesh and the thickness.", "The cut breaks 13.8 La–Sn (3.50 to 3.60 Å), 9.2 La–Pd (3.51 Å), 6.9 Sn–Sn (2.82 to 3.25 Å) and 4.6 Pd–Sn (2.70 Å) bonds per nm², for the two new faces together.", "The slab is bare and stoichiometric. A learned potential (PET-OMat) chose its cut and starting positions, from which r²SCAN relaxed it, with its middle held. A reconstruction may have been missed, and no other thickness was tried.", "The values leave out spin–orbit coupling."], "structure": {"cell": {"a": 4.55, "b": 19.174, "c": 4.653}, "sites": [["La", "4c", 0, 0.1086, 0.25], ["Pd", "4c", 0, 0.3229, 0.25], ["Sn", "4c", 0, 0.4583, 0.25], ["Sn", "4c", 0, 0.7484, 0.25]], "relaxed_in": "r²SCAN", "starting_structure": "a calculated one from the Materials Project", "slab": {"atoms": 24, "thickness_A": 14.0, "surface_cell": {"a": 4.55, "b": 9.85, "gamma": 103.3}}}, "values": {"surface_energy_J_per_m2": 0.83, "work_function_eV": 3.99, "tensile_surface_stress_averaged_over_directions_N_per_m": 1.9, "outer_atoms_move_out_from_slab_middle_A": {"La": -0.22, "Pd": -0.17, "Sn": 0.14}}, "ground_state": {"method": "r²SCAN", "program": "dft", "energy_above_hull_meV_per_atom": 0, "magnetic_order": "none"}, "run_times": {"this_property": ["The learned potential PET-OMat, first guess at the structure, which DFT may not use (8 atoms): 9 s on 4 vCPUs (AMD EPYC).", "The learned potential PET-OMat, screening and relaxations of candidate slabs, 3 runs (at most 112 atoms): from 36 s (1 face) to 4.3 min (14 faces) on 16 vCPUs (AMD EPYC), summing to 5.5 min.", "r²SCAN relaxation in a fixed cell, 3 runs (cell with vacuum): from 25 s (16 atoms, 64 k-points, 4 steps) to 85 s (32 atoms, 24 k-points, 5 steps) on 16 vCPUs (AMD EPYC), summing to 2.7 min.", "r²SCAN single point, 6 runs: from 19 s (8 atoms, 1,008 k-points) to 71 s (32 atoms, 45 k-points, cell with vacuum) on 16 vCPUs (AMD EPYC), summing to 3.8 min.", "Together these used 3.2 vCPU-hours.", "These runs were for 3 cuts of its faces together."]}}